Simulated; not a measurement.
{"formula": "InO2H", "space_group": "Pnnm", "property": "lattice thermal conductivity", "of": {"temperature_K": 300}, "method": {"name": "harmonic phonons by finite displacements in r²SCAN", "program": "Our DFT code for the forces and phonopy 4.13 for the interpolation, with our own scripts for the force constants and sums", "known_error": "In our tests of r²SCAN, 11 of 136 crystals with a measured structure had an imaginary mode, and in 7 crystals whose lowest mode was at 20i to 73i cm⁻¹, VASP's lay within 9 cm⁻¹ of it."}, "notes": ["Wavevectors q are in the reciprocal axes of the conventional cell.", "The remaining notes are on the crystal's structure and ground state.", "A measured crystal that otherwise matches it is reported with a distortion to a lower symmetry, which the calculated one lacks.", "A real form can lie above another if it is made at high pressure or temperature. DFT can also misrank two forms, as r²SCAN puts rutile above anatase, and hcp Co above bcc.", "The gap in r²SCAN is typically 20 to 30% too narrow, by our tests."], "caution": "Some of these results are doubtful; see the notes after them.", "values": {"conductivity_W_per_m_K": null}, "structure": {"cell": {"a": 4.519, "b": 5.272, "c": 3.286}, "sites": [["In", "2a", 0, 0, 0], ["O", "4g", 0.2203, 0.3692, 0], ["H", "2c", 0, 0.5, 0]], "relaxed_in": "r²SCAN", "starting_structure": "a calculated one from the Materials Project"}, "ground_state": {"method": "r²SCAN", "program": "our DFT code", "energy_above_hull_meV_per_atom": 17, "magnetic_order": "none"}, "notes_on_the_results": {"notes": ["No conductivity was calculated, since the Boltzmann equation needs every phonon to be real.", "There are imaginary modes at 10 of the 10 wavevectors that were calculated. The lowest calculated mode is 807i cm⁻¹ at q = (0, 0, 1/2). It has 89% of its kinetic energy on H. H moves furthest. So the crystal would distort at 0 K, unless zero-point motion prevents it. Heat can make such a structure stable, which harmonic phonons can't show.", "The remaining notes are on the crystal's structure and ground state.", "The crystal lies 17 meV per atom above another structure of this formula, a measured one (COD 1527723) in space group Pmn2_1."]}, "run_times": {"this_property": ["Our DFT code, r²SCAN single point, 13 runs (8 atoms, 256 k-points): 8 to 13 s each on 4 vCPUs (AMD EPYC), summing to 2.4 min.", "Our DFT code, r²SCAN single point, 39 runs: from 5 s (16 atoms, 128 k-points) to 16 s (32 atoms, 64 k-points) on 16 vCPUs (AMD EPYC), summing to 5.6 min.", "Our DFT code, r²SCAN DFPT permittivity and Born charges with their ground state (8 atoms, 200 k-points, further k-points of its own for the field's response): 7 s on 16 vCPUs (AMD EPYC).", "phonopy, phonon spectrum and thermal properties from given force constants (8 atoms): 2 s on 4 vCPUs (Intel Xeon).", "phonopy, phonon density of states from given force constants (8 atoms): 1 s on 4 vCPUs (Intel Xeon).", "Together these used 1.7 vCPU-hours."]}}